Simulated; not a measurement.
{"formula": "Ti2W3", "space_group": "R-3m", "property": "relaxed structure and formation energy", "method": {"name": "r²SCAN", "program": "our DFT code", "known_error": "On alloys and other crystals with few anions or none in our tests, it missed measured formation enthalpies by 0.05 eV per atom and volumes by 1.5% on average. Its competing phases and elements may have used any of our builds. Put on one zero, their energies agreed within 0.13 meV per atom in nine of ten, but about one magnetic run in fifty ended in another state."}, "notes": ["A learned potential took the relaxation's first steps, and DFT finished it. No distortion of lower symmetry was looked for, except any that an order of spins or orbitals brings, so the crystal may be unstable against one.", "The values with spin–orbit coupling rest on a further run, with no atom moved and the spins started along c. All the others leave it out. In our tests on six compounds, our DFT code and VASP differed by 0.01 eV per atom on average in the coupling's effect on the formation energy.", "The hull is built from a list of measured and predicted phases of these elements, in the same method. Most of those were relaxed by a learned potential and then loosely by DFT, which in a few left the potential's cell as it was.", "In our tests the cohesive energies of 22 transition metals missed by 0.4 eV per atom on average, and a compound carries its elements' errors in proportion.", "The states at the Fermi level are averaged over about 0.1 eV.", "A label such as W1 counts that element's sites, in the structure's order.", "The formation energy is relative to ω-Ti (lower in r²SCAN than its usual form) and bcc W.", "Our list of phases has no other structure of this formula, so none was compared."], "caution": "Some of these results are doubtful; see the notes after them.", "values": {"formation_energy_eV_per_atom": -0.041, "energy_above_hull_meV_per_atom": 23, "cohesive_energy_eV_per_atom": 6.7, "band_gap_eV": 0.0, "states_at_fermi_level_per_eV_per_atom": 1.03, "unenhanced_sommerfeld_coefficient_mJ_per_K2_per_mol_of_atoms": 2.43, "density_g_per_cm3": 13.48, "volume_Å3_per_atom": 15.95, "magnetic_order": "ferromagnetic", "kind_of_order_is_decided_in_this_method": false, "net_moment_μB_per_formula_unit": 0.5, "formation_energy_with_spin_orbit_eV_per_atom": -0.026, "band_gap_with_spin_orbit_eV": 0.0, "states_at_fermi_level_with_spin_orbit_per_eV_per_atom": 1.03, "dimensions_of_bonding": 3, "is_polar": false, "nearest_neighbours_Å": {"W–W": 2.66, "Ti–W": 2.72}, "neighbours": {"Ti": "11 W (5 at 2.72 to 2.79 and 6 at 3.15 to 3.17 Å) and 3 Ti at 2.78 Å", "W1": "6 W at 2.76 Å and 8 Ti (2 at 2.79 and 6 at 3.15 Å)", "W2": "7 W (1 at 2.66, 3 at 2.76 and 3 at 3.22 Å) and 7 Ti (3 at 2.72, 1 at 2.75 and 3 at 3.17 Å)"}, "lowest_mixture_of_other_formulas": [{"formula": "TiW4", "space_group": "R-3m", "share_of_atoms": 0.75, "formation_energy_eV_per_atom": -0.085, "structure_is_from": "our own calculations"}, {"formula": "Ti", "share_of_atoms": 0.25}], "energy_above_that_mixture_meV_per_atom": 23}, "structure": {"cell": {"a": 4.486, "c": 13.731}, "sites": [["Ti", "6c", 0, 0, 0.203], ["W", "3a", 0, 0, 0], ["W", "6c", 0, 0, 0.4033]], "relaxed_in": "r²SCAN", "before_relaxation": {"source": "a guess, made by putting other elements into another crystal's structure, and relaxing or resizing it with learned potentials", "space_group": "R-3m", "cell": {"a": 4.503, "c": 13.658}, "sites": [["Ti", "6c", 0, 0, 0.2027], ["W", "3a", 0, 0, 0], ["W", "6c", 0, 0, 0.4019]]}}, "notes_on_the_results": {"notes": ["The relaxed crystal is itself among the listed phases, one built by analogy with a form of Ti₂WMo₂.", "The magnetic order is undecided, since the lowest states are too close to rank with confidence. DFT often gives a metal weak moments that the real one lacks, so this one's may not be real."]}, "run_times": {"relaxation_and_ground_state": ["The learned potential PET-MAD, first guess at the structure, which DFT may not use (5 atoms): 12 s on 4 vCPUs (Intel Xeon).", "Our DFT code, r²SCAN single point, 9 runs: from 7 s (5 atoms, 100 k-points, spin-polarised) to 30 s (10 atoms, 256 k-points, spin-polarised, light settings) on 4 vCPUs (Intel Xeon), summing to 2.8 min.", "Our DFT code, r²SCAN single point, 4 runs (10 atoms, spin-polarised, light settings): from 9 s (256 k-points) to 25 s (224 k-points) on 16 vCPUs, summing to 69 s.", "Our DFT code, r²SCAN relaxation (5 atoms, 448 k-points, spin-polarised, 6 steps): 29 s on 4 vCPUs (Intel Xeon).", "Our DFT code, r²SCAN single point with band energies (5 atoms, 11×11×11 k-mesh, bands at 292 k-points, spin-polarised): 15 s on 16 vCPUs (Intel Xeon).", "Our DFT code, r²SCAN single point with density of states (5 atoms, 245 k-points, 1,960-point k-mesh for the density of states, spin-polarised): 17 s on 4 vCPUs (Intel Xeon).", "Our DFT code, r²SCAN+SOC single point with density of states (5 atoms, 245 k-points, 1,960-point k-mesh for the density of states): 20 s on 16 vCPUs (Intel Xeon).", "Together these used 43 vCPU-minutes."]}}